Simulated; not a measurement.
{"formula": "GaN", "space_group": "F-43m", "property": "Seebeck coefficient against doping and temperature", "of": {"carriers": "electrons"}, "method": {"name": "Boltzmann equation at a constant relaxation time, on HSE06's bands with spin–orbit coupling, as our own script fitted them to its levels and r²SCAN's", "program": "The DFT code and BoltzTraP2 26.3.1"}, "notes": ["BoltzTraP2 interpolated the bands from 156 k-points that symmetry leaves distinct, and misses further points near the edges by about 2 meV.", "Each mass is that of one parabolic band with as many electrons and the same conductivity or Seebeck coefficient.", "While one sign of carrier conducts, the coefficient depends on how the relaxation time changes with energy, and not on its length. The second set of values has scattering in proportion to the density of states, which in doped crystals missed measurements by more, nearly always falling short, and sometimes had the wrong sign.", "The highest power factor is sought among the dopings of 10¹⁷ to 10²¹ per cm³ that give the coefficient the carriers' own sign, and leave the Fermi level within 0.5 eV of the gap.", "Doping only moves the Fermi level in the static crystal's bands, which is crude at 10²¹ per cm³. Phonon drag and polarons are left out, and whether the crystal can be so doped or so heated isn't calculated.", "The remaining notes are on the crystal's structure and ground state.", "The gap in r²SCAN is typically 20 to 30% too narrow, by our tests."], "caution": "Some of these results are doubtful; see the notes after them.", "structure": {"cell": {"a": 4.498}, "sites": [["Ga", "4a", 0, 0, 0], ["N", "4c", 0.25, 0.25, 0.25]], "relaxed_in": "r²SCAN", "starting_structure": "a calculated one from the Open Quantum Materials Database"}, "values": {"net_doping_per_cm3": [1e+18, 1e+19, 1e+20, 1e+21], "seebeck_coefficient_microvolt_per_K": {"300 K": [-285, -115, -30, null], "600 K": [-375, -188, -59, null], "900 K": [-430, -238, -86, null]}, "seebeck_coefficient_with_scattering_by_density_of_states_microvolt_per_K": {"300 K": [-236, -80, -14, null], "600 K": [-324, -142, -29, null], "900 K": [-376, -186, -46, null]}, "conductivity_over_relaxation_time_1e18_per_ohm_m_s": {"300 K": [0.14, 1.3, 11, null], "600 K": [0.13, 1.3, 11, null], "900 K": [0.13, 1.2, 11, null]}, "fermi_level_above_the_conduction_band_bottom_eV": {"300 K": [-0.02, 0.08, 0.36, null], "600 K": [-0.09, 0.05, 0.35, null], "900 K": [-0.19, 0.0, 0.33, null]}, "conductivity_mass_in_electron_masses": {"300 K": [0.2, 0.21, 0.25, null], "600 K": [0.21, 0.22, 0.25, null], "900 K": [0.22, 0.23, 0.26, null]}, "seebeck_mass_in_electron_masses": {"300 K": [0.2, 0.2, 0.21, null], "600 K": [0.2, 0.2, 0.22, null], "900 K": [0.2, 0.21, 0.22, null]}, "highest_power_factor_over_relaxation_time_1e10_W_per_m_K2_s": {"300 K": 1.8, "600 K": 5.0, "900 K": 8.9}, "doping_at_that_power_factor_per_cm3": {"300 K": 7e+18, "600 K": 2e+19, "900 K": 4e+19}, "seebeck_coefficient_at_that_power_factor_microvolt_per_K": {"300 K": -134, "600 K": -135, "900 K": -135}, "gap_of_these_bands_eV": 3.0}, "ground_state": {"method": "r²SCAN", "program": "dft", "energy_above_hull_meV_per_atom": 7, "magnetic_order": "none"}, "notes_on_the_results": {"notes": ["The bands are r²SCAN's, corrected by a fit to HSE06's own levels at 64 k-points. Near the edges the fit misses a point that is left out of it by about 2 meV, on average.", "The bands have a gap of 3.00 eV, against a gap of 2.17 eV in r²SCAN with spin–orbit coupling.", "Within 0.3 eV of their bottom, the conduction bands have minima at Γ (one valley).", "A null Seebeck coefficient at one doping is where the Fermi level would lie over 0.5 eV beyond the gap, which wasn't calculated.", "The remaining notes are on the crystal's structure and ground state.", "The crystal lies 7 meV per atom above another structure of this formula, one from the Materials Project in space group P6_3mc."], "on_the_method": {"known_error": "In our only tests with gaps over 1 eV in r²SCAN, on three oxides and TiCoSb, whose gaps reach 2.2 eV, it fell short of all 14 measured coefficients, typically by a third."}}, "run_times": {"this_property": ["r²SCAN+SOC single point with band energies, 5 runs (2 atoms, 7×7×7 k-mesh): from 4 s (bands at 6 k-points) to 8 s (bands at 64 k-points) on 4 vCPUs, summing to 31 s.", "Gaussian-process model of a hybrid's correction to the bands, 3 runs: 1 to 2 s each on 4 vCPUs (AMD EPYC), summing to 4 s.", "HSE06+SOC single point with band energies, 2 runs (2 atoms, 6×6×6 k-mesh, light settings): 10 s (bands at 28 k-points) and 13 s (bands at 20 k-points) on 16 vCPUs (AMD EPYC).", "BoltzTraP2, band interpolation and Boltzmann transport (2 atoms, 8 bands, 156 irreducible k-points): 38 s on 4 vCPUs (AMD EPYC).", "BoltzTraP2, band interpolation and search for valleys (2 atoms, 8 bands, 156 irreducible k-points): 48 s on 4 vCPUs (AMD EPYC).", "Together these used 14 vCPU-minutes."]}}